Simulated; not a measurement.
{"formula": "FeGaGe", "space_group": "Fddd", "property": "electric field gradients and quadrupole couplings", "method": {"name": "r²SCAN", "program": "dft", "known_error": "In our tests on 74 crystals, none a known magnet or with a U, 83 quadrupole couplings lay typically 10% from the measured ones, but small ones can be far off, and in four salts with nearly degenerate d orbitals Fe's Mössbauer splittings were mostly 1.6 to 3 times too large."}, "notes": ["The gradients are for atoms at rest. Vzz is the tensor's principal value of largest size. A coupling is the size of eQVzz/h, for the isotope's tabulated quadrupole moment Q (Stone, IAEA, INDC(NDS)-0833, 2021).", "The gradients are those of the magnetic state, whose order, uneven filling of the orbitals or slight distortion can give a site a gradient or an asymmetry that the structure's symmetry forbids. Where it makes a site's atoms differ, the largest is given. An NQR line leaves out the hyperfine field of that order, which would split it.", "The remaining notes are on the crystal's structure and ground state.", "r²SCAN puts the magnetic metals Cr, Fe and Co too low in energy beside many of their compounds, so one that has been made can seem unstable, most of all where that element is among its competing phases.", "r²SCAN can give a metal moments that are too large, or that the real one lacks, and can choose the wrong order."], "caution": "Some of these results are doubtful; see the notes after them.", "values": {"sites": {"Fe": {"Vzz_1e21_V_per_m2": 1.41, "asymmetry": 0.49}, "Ga": {"Vzz_1e21_V_per_m2": -12.0, "asymmetry": 0.76, "Vzz_axis": "at 21° to its shortest bond (to Fe)", "isotope": "69Ga", "quadrupole_coupling_size_MHz": 49.5, "highest_NQR_line_MHz": 27.0}, "Ge": {"Vzz_1e21_V_per_m2": -9.96, "asymmetry": 0.02, "isotope": "73Ge", "quadrupole_coupling_size_MHz": 47.2, "highest_NQR_line_MHz": 7.86}}}, "structure": {"origin_choice": 2, "cell": {"a": 4.835, "b": 8.602, "c": 16.556}, "sites": [["Fe", "16g", 0.125, 0.125, 0.2522], ["Ga", "16f", 0.125, 0.287, 0.125], ["Ge", "16g", 0.125, 0.125, 0.5443]], "relaxed_in": "r²SCAN", "starting_structure": "a calculated one from the Alexandria database"}, "ground_state": {"method": "r²SCAN", "program": "dft", "energy_above_hull_meV_per_atom": 94, "magnetic_order": "antiferromagnetic"}, "notes_on_the_results": {"notes": ["By Löwdin's projections, Ga's p orbital along the axis of Vzz holds 0.88 electrons, and the two across it 0.62 each on average. These counts move charge from anions to cations, so they compare only between sites with like neighbours, and to about 0.03 electron. In our tests such counts followed large changes of a gradient, but not always those of about 10%.", "At Fe and Ge, a coarser mesh of k-points may change the gradient by up to a quarter, or by 0.04 × 10²¹ V/m² where it is small."]}, "run_times": {"this_property": ["r²SCAN single point with electric field gradients, 2 runs (12 atoms, spin-polarised): 51 s (480 k-points) and 1.9 min (1,296 k-points) on 16 vCPUs (AMD EPYC).", "r²SCAN single point (12 atoms, 480 k-points, spin-polarised): 64 s on 16 vCPUs (AMD EPYC).", "Together these used 61 vCPU-minutes."]}}